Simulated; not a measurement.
{"formula": "RbKIn2Te4", "space_group": "I422", "property": "electric field gradients and quadrupole couplings", "method": {"name": "r²SCAN+rVV10", "program": "dft", "known_error": "In our tests on 74 crystals, 83 quadrupole couplings of various elements lay typically 10% from the measured ones, and within 25% four times in five, though small ones can be far off."}, "notes": ["The gradients are for atoms at rest. Vzz is the tensor's principal value of largest size. A coupling is the size of eQVzz/h, for the isotope's tabulated quadrupole moment Q (Stone, IAEA, INDC(NDS)-0833, 2021).", "Spin–orbit coupling is left out, which can move the gradients at and beside In and Te. In our tests it moved some heavy elements' by next to nothing, and Bi's in Bi₂Se₃ by over half.", "The remaining notes are on the crystal's structure and ground state.", "The gap in r²SCAN+rVV10 is typically 20 to 30% too narrow, by our tests.", "With spin–orbit coupling a gap in r²SCAN+rVV10 is usually too narrow, so it needn't be nearer the real one than the gap without."], "structure": {"cell": {"a": 8.717, "c": 7.362}, "sites": [["Rb", "2a", 0, 0, 0], ["K", "2b", 0, 0, 0.5], ["In", "4c", 0, 0.5, 0], ["Te", "8j", 0.1741, 0.6741, 0.25]], "relaxed_in": "r²SCAN+rVV10", "starting_structure": "a calculated one from the Open Quantum Materials Database"}, "values": {"sites": {"Rb": {"Vzz_1e21_V_per_m2": 3.61, "asymmetry": 0.0, "isotope": "87Rb", "quadrupole_coupling_size_MHz": 11.6, "highest_NQR_line_MHz": 5.82}, "K": {"Vzz_1e21_V_per_m2": 1.42, "asymmetry": 0.0, "isotope": "39K", "quadrupole_coupling_size_MHz": 2.07, "highest_NQR_line_MHz": 1.04}, "In": {"Vzz_1e21_V_per_m2": -2.63, "asymmetry": 0.14, "Vzz_axis": "along c", "isotope": "115In", "quadrupole_coupling_size_MHz": 49.1, "highest_NQR_line_MHz": 8.18}, "Te": {"Vzz_1e21_V_per_m2": -37.7, "asymmetry": 0.4}}}, "ground_state": {"method": "r²SCAN+rVV10", "program": "dft", "energy_above_hull_meV_per_atom": 2, "magnetic_order": "none"}, "notes_on_the_results": {"notes": ["By Löwdin's projections, In's p orbital along the axis of Vzz holds 0.56 electrons, and the two across it 0.59 each on average. These counts move charge from anions to cations, so they compare only between sites with like neighbours, and to about 0.03 electron. In our tests an imbalance of under 0.2 electron followed the gradient poorly."]}, "run_times": {"this_property": ["r²SCAN+rVV10 single point with electric field gradients (8 atoms, 144 k-points): 30 s on 4 vCPUs (Intel Xeon).", "r²SCAN+rVV10 single point (8 atoms, 144 k-points): 39 s on 4 vCPUs (Intel Xeon).", "Together these used 4.6 vCPU-minutes."]}}